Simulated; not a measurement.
{"material": "amorphous Ga₀.₈La₀.₂O₁.₅ on GaN", "family": "amorphous insulators on GaN and silicon carbide", "design": {"channel": "GaN", "host": "Ga", "guest": "La", "share": 0.2, "nitrogen": 0}, "what": "one periodic stack of amorphous Ga₀.₈La₀.₂O₁.₅ and GaN(0001), with two interfaces", "formula": "Ga160La10H18N120O84", "method": "Quenched from the melt with the learned potential PET-MAD, and partly relaxed in r²SCAN with the channel's inner planes held. The barriers use this stack's line-up, HSE06 edges for the channel, and dielectric-dependent PBE0 edges for the vibrating glass. The channel is two mirrored halves, whose backs are capped with hydrogen and face each other across a gap.", "check_against_measurements": {"summary": "Barriers for holes were compared with 18 photoemission values from three groups, mostly of simple oxides on GaN. A change of insulator within one group's values was 0.63 eV off, against 1.03 eV for predicting no change, but among the metal oxides alone it was hardly better than predicting no change. Barriers for electrons failed the same check (1.6 eV off, no better than no change), and oxynitrides, the interface's own dipole and the other properties are unchecked.", "properties": {"barrier for holes": {"bar": "missed, with an error in a change of 0.63 eV, where 0.5 was allowed and predicting no change gives 1.03", "least_change_taken_as_resolved": "0.65 eV"}}, "failed": {"barrier for electrons": "an error in a change of 1.63 eV, against a bar of 0.50 and 1.60 for predicting no change"}}, "known_limit": "Against 12 measured cases on GaN and SiC, ten of this method's conduction edges were within about 0.8 eV, as often high as low. MgO's was about 3 eV too low, and that of an oxide of Al and Ti 1.5 eV too high. So a change in the barrier for electrons between insulators was no better than predicting none.", "caveats": ["By our own rule, a cell is partly crystallised if its cations' strongest Bragg peak is over half a perfect crystal's. Glassy ones have 0.15 to 0.4 of it, and some lie between.", "The hybrid's gaps of these glasses can miss those of real films by about 2 eV either way. Silica's is 9.9 eV against a measured 8.9 (Afanas'ev and Stesmans, 2000), and MgO's barriers on GaN are 2.3 eV for holes and 0.1 for electrons, against a measured 1.2 and 2.8 (Supardan and colleagues, 2019)."], "against_photoemission": "This very pair wasn't compared. In the check's Ga₂O₃ on GaN, the insulator's conduction edge over the channel's valence edge is 0.38 eV below one group's measured value, and the barrier for holes is within 0.1 eV of one group's measured value. This design may miss by another amount.", "quench_ps": 13.8, "partly_crystallised": false, "strongest_bragg_peak_of_the_cations": 0.329, "barriers_ev": {"electrons": 0.576, "holes": 1.325}, "r2scan_gap_at_one_k_point_ev": 2.315, "largest_force_left_ev_angstrom": 0.087, "structure_from_learned_potential": {"lattice_angstrom": [[9.567, 5.524, 0.0], [-9.567, 5.524, 0.0], [0.0, 0.0, 47.563]], "sites_fractional": [["Ga", 0.0024, 0.4979, 0.5875], ["Ga", 0.1705, 0.831, 0.5875], ["Ga", 0.005, 0.0036, 0.5891], ["Ga", 0.1662, 0.3302, 0.5895], ["Ga", 0.3346, 0.6663, 0.5889], ["Ga", 0.3392, 0.1744, 0.5907], ["Ga", 0.5096, 0.5185, 0.5889], ["Ga", 0.6542, 0.8107, 0.5903], ["Ga", 0.5028, 0.0056, 0.5898], ["Ga", 0.6721, 0.3423, 0.5914], ["Ga", 0.8432, 0.6744, 0.5881], ["Ga", 0.8321, 0.1643, 0.5907], ["N", 0.1685, 0.6646, 0.5747], ["N", 0.3356, 0.0048, 0.577], ["N", 0.1712, 0.1686, 0.5758], ["N", 0.3319, 0.4982, 0.5765], ["N", 0.5016, 0.8363, 0.5768], ["N", 0.5053, 0.3435, 0.5776], ["N", 0.6802, 0.6681, 0.573], ["N", 0.8272, 0.991, 0.5791], ["N", 0.6687, 0.173, 0.5773], ["N", 0.8379, 0.5038, 0.5764], ["N", 0.0075, 0.8389, 0.5754], ["N", 0.9995, 0.3285, 0.5758], ["Ga", 0.1669, 0.6662, 0.5344], ["Ga", 0.3338, 0.0012, 0.5355], ["Ga", 0.1677, 0.1671, 0.5351], ["Ga", 0.3327, 0.4993, 0.5353], ["Ga", 0.5005, 0.834, 0.5355], ["Ga", 0.5011, 0.335, 0.536], ["Ga", 0.6683, 0.667, 0.5336], ["Ga", 0.832, 0.9983, 0.5364], ["Ga", 0.6673, 0.168, 0.5359], ["Ga", 0.8332, 0.5002, 0.5353], ["Ga", 0.0005, 0.8339, 0.5347], ["Ga", 1.0, 0.3322, 0.5351], ["N", 0.0, 0.5, 0.5218], ["N", 0.1667, 0.8333, 0.5218], ["N", 0.0, 0.0, 0.5218], ["N", 0.1667, 0.3333, 0.5218], ["N", 0.3333, 0.6667, 0.5218], ["N", 0.3333, 0.1667, 0.5218], ["N", 0.5, 0.5, 0.5218], ["N", 0.6667, 0.8333, 0.5218], ["N", 0.5, 0.0, 0.5218], ["N", 0.6667, 0.3333, 0.5218], ["N", 0.8333, 0.6667, 0.5218], ["N", 0.8333, 0.1667, 0.5218], ["Ga", 0.0, 0.5, 0.4807], ["Ga", 0.1667, 0.8333, 0.4807], ["Ga", 0.0, 0.0, 0.4807], ["Ga", 0.1667, 0.3333, 0.4807], ["Ga", 0.3333, 0.6667, 0.4807], ["Ga", 0.3333, 0.1667, 0.4807], ["Ga", 0.5, 0.5, 0.4807], ["Ga", 0.6667, 0.8333, 0.4807], ["Ga", 0.5, 0.0, 0.4807], ["Ga", 0.6667, 0.3333, 0.4807], ["Ga", 0.8333, 0.6667, 0.4807], ["Ga", 0.8333, 0.1667, 0.4807], ["N", 0.1667, 0.6667, 0.4672], ["N", 0.3333, 1.0, 0.4672], ["N", 0.1667, 0.1667, 0.4672], ["N", 0.3333, 0.5, 0.4672], ["N", 0.5, 0.8333, 0.4672], ["N", 0.5, 0.3333, 0.4672], ["N", 0.6667, 0.6667, 0.4672], ["N", 0.8333, 1.0, 0.4672], ["N", 0.6667, 0.1667, 0.4672], ["N", 0.8333, 0.5, 0.4672], ["N", 0.0, 0.8333, 0.4672], ["N", 1.0, 0.3333, 0.4672], ["Ga", 0.1667, 0.6667, 0.4261], ["Ga", 0.3333, 1.0, 0.4261], ["Ga", 0.1667, 0.1667, 0.4261], ["Ga", 0.3333, 0.5, 0.4261], ["Ga", 0.5, 0.8333, 0.4261], ["Ga", 0.5, 0.3333, 0.4261], ["Ga", 0.6667, 0.6667, 0.4261], ["Ga", 0.8333, 1.0, 0.4261], ["Ga", 0.6667, 0.1667, 0.4261], ["Ga", 0.8333, 0.5, 0.4261], ["Ga", 0.0, 0.8333, 0.4261], ["Ga", 1.0, 0.3333, 0.4261], ["N", 0.0, 0.5, 0.4126], ["N", 0.1667, 0.8333, 0.4126], ["N", 0.0, 0.0, 0.4126], ["N", 0.1667, 0.3333, 0.4126], ["N", 0.3333, 0.6667, 0.4126], ["N", 0.3333, 0.1667, 0.4126], ["N", 0.5, 0.5, 0.4126], ["N", 0.6667, 0.8333, 0.4126], ["N", 0.5, 0.0, 0.4126], ["N", 0.6667, 0.3333, 0.4126], ["N", 0.8333, 0.6667, 0.4126], ["N", 0.8333, 0.1667, 0.4126], ["Ga", 0.0, 0.5, 0.3715], ["Ga", 0.1667, 0.8333, 0.3715], ["Ga", 0.0, 0.0, 0.3715], ["Ga", 0.1667, 0.3333, 0.3715], ["Ga", 0.3333, 0.6667, 0.3715], ["Ga", 0.3333, 0.1667, 0.3715], ["Ga", 0.5, 0.5, 0.3715], ["Ga", 0.6667, 0.8333, 0.3715], ["Ga", 0.5, 0.0, 0.3715], ["Ga", 0.6667, 0.3333, 0.3715], ["Ga", 0.8333, 0.6667, 0.3715], ["Ga", 0.8333, 0.1667, 0.3715], ["N", 0.1667, 0.6667, 0.358], ["N", 0.3333, 1.0, 0.358], ["N", 0.1667, 0.1667, 0.358], ["N", 0.3333, 0.5, 0.358], ["N", 0.5, 0.8333, 0.358], ["N", 0.5, 0.3333, 0.358], ["N", 0.6667, 0.6667, 0.358], ["N", 0.8333, 1.0, 0.358], ["N", 0.6667, 0.1667, 0.358], ["N", 0.8333, 0.5, 0.358], ["N", 0.0, 0.8333, 0.358], ["N", 1.0, 0.3333, 0.358], ["H", 0.3333, 1.0, 0.3366], ["H", 0.1667, 0.1667, 0.3366], ["H", 0.3333, 0.5, 0.3366], ["H", 0.5, 0.8333, 0.3366], ["H", 0.6667, 0.6667, 0.3366], ["H", 0.6667, 0.1667, 0.3366], ["H", 0.8333, 0.5, 0.3366], ["H", 0.0, 0.8333, 0.3366], ["H", 1.0, 0.3333, 0.3366], ["Ga", 0.9875, 0.4951, 0.9979], ["Ga", 0.1659, 0.8279, 0.9982], ["Ga", 0.996, 0.9928, 0.0015], ["Ga", 0.1615, 0.3293, 0.0027], ["Ga", 0.3311, 0.6599, 0.0], ["Ga", 0.3271, 0.1649, 0.002], ["Ga", 0.5023, 0.4961, 0.9997], ["Ga", 0.6612, 0.828, 0.0002], ["Ga", 0.4951, 0.9934, 0.0029], ["Ga", 0.6581, 0.323, 0.9996], ["Ga", 0.8331, 0.6701, 0.9974], ["Ga", 0.8291, 0.1597, 0.0019], ["N", 0.1615, 0.6584, 0.0123], ["N", 0.3288, 0.9972, 0.0134], ["N", 0.1607, 0.1612, 0.0147], ["N", 0.3332, 0.494, 0.0138], ["N", 0.4949, 0.827, 0.0144], ["N", 0.4965, 0.3287, 0.014], ["N", 0.6669, 0.6658, 0.0131], ["N", 0.8287, 0.9922, 0.0145], ["N", 0.6637, 0.1621, 0.0143], ["N", 0.8225, 0.497, 0.0119], ["N", 0.0005, 0.8283, 0.0131], ["N", 0.9935, 0.3315, 0.0134], ["Ga", 0.1659, 0.6654, 0.0537], ["Ga", 0.3319, 0.9991, 0.0547], ["Ga", 0.1659, 0.1658, 0.0554], ["Ga", 0.3342, 0.4998, 0.0547], ["Ga", 0.4996, 0.832, 0.0551], ["Ga", 0.5002, 0.3335, 0.0548], ["Ga", 0.6675, 0.6668, 0.0542], ["Ga", 0.8326, 0.9985, 0.055], ["Ga", 0.6667, 0.1669, 0.0551], ["Ga", 0.832, 0.5002, 0.0536], ["Ga", 0.0, 0.8319, 0.0542], ["Ga", 0.9991, 0.334, 0.0546], ["N", 0.0, 0.5, 0.0681], ["N", 0.1667, 0.8333, 0.0681], ["N", 0.0, 0.0, 0.0681], ["N", 0.1667, 0.3333, 0.0681], ["N", 0.3333, 0.6667, 0.0681], ["N", 0.3333, 0.1667, 0.0681], ["N", 0.5, 0.5, 0.0681], ["N", 0.6667, 0.8333, 0.0681], ["N", 0.5, 0.0, 0.0681], ["N", 0.6667, 0.3333, 0.0681], ["N", 0.8333, 0.6667, 0.0681], ["N", 0.8333, 0.1667, 0.0681], ["Ga", 0.0, 0.5, 0.1092], ["Ga", 0.1667, 0.8333, 0.1092], ["Ga", 0.0, 0.0, 0.1092], ["Ga", 0.1667, 0.3333, 0.1092], ["Ga", 0.3333, 0.6667, 0.1092], ["Ga", 0.3333, 0.1667, 0.1092], ["Ga", 0.5, 0.5, 0.1092], ["Ga", 0.6667, 0.8333, 0.1092], ["Ga", 0.5, 0.0, 0.1092], ["Ga", 0.6667, 0.3333, 0.1092], ["Ga", 0.8333, 0.6667, 0.1092], ["Ga", 0.8333, 0.1667, 0.1092], ["N", 0.1667, 0.6667, 0.1227], ["N", 0.3333, 1.0, 0.1227], ["N", 0.1667, 0.1667, 0.1227], ["N", 0.3333, 0.5, 0.1227], ["N", 0.5, 0.8333, 0.1227], ["N", 0.5, 0.3333, 0.1227], ["N", 0.6667, 0.6667, 0.1227], ["N", 0.8333, 1.0, 0.1227], ["N", 0.6667, 0.1667, 0.1227], ["N", 0.8333, 0.5, 0.1227], ["N", 0.0, 0.8333, 0.1227], ["N", 1.0, 0.3333, 0.1227], ["Ga", 0.1667, 0.6667, 0.1638], ["Ga", 0.3333, 1.0, 0.1638], ["Ga", 0.1667, 0.1667, 0.1638], ["Ga", 0.3333, 0.5, 0.1638], ["Ga", 0.5, 0.8333, 0.1638], ["Ga", 0.5, 0.3333, 0.1638], ["Ga", 0.6667, 0.6667, 0.1638], ["Ga", 0.8333, 1.0, 0.1638], ["Ga", 0.6667, 0.1667, 0.1638], ["Ga", 0.8333, 0.5, 0.1638], ["Ga", 0.0, 0.8333, 0.1638], ["Ga", 1.0, 0.3333, 0.1638], ["N", 0.0, 0.5, 0.1773], ["N", 0.1667, 0.8333, 0.1773], ["N", 0.0, 0.0, 0.1773], ["N", 0.1667, 0.3333, 0.1773], ["N", 0.3333, 0.6667, 0.1773], ["N", 0.3333, 0.1667, 0.1773], ["N", 0.5, 0.5, 0.1773], ["N", 0.6667, 0.8333, 0.1773], ["N", 0.5, 0.0, 0.1773], ["N", 0.6667, 0.3333, 0.1773], ["N", 0.8333, 0.6667, 0.1773], ["N", 0.8333, 0.1667, 0.1773], ["Ga", 0.0, 0.5, 0.2184], ["Ga", 0.1667, 0.8333, 0.2184], ["Ga", 0.0, 0.0, 0.2184], ["Ga", 0.1667, 0.3333, 0.2184], ["Ga", 0.3333, 0.6667, 0.2184], ["Ga", 0.3333, 0.1667, 0.2184], ["Ga", 0.5, 0.5, 0.2184], ["Ga", 0.6667, 0.8333, 0.2184], ["Ga", 0.5, 0.0, 0.2184], ["Ga", 0.6667, 0.3333, 0.2184], ["Ga", 0.8333, 0.6667, 0.2184], ["Ga", 0.8333, 0.1667, 0.2184], ["N", 0.1667, 0.6667, 0.2319], ["N", 0.3333, 1.0, 0.2319], ["N", 0.1667, 0.1667, 0.2319], ["N", 0.3333, 0.5, 0.2319], ["N", 0.5, 0.8333, 0.2319], ["N", 0.5, 0.3333, 0.2319], ["N", 0.6667, 0.6667, 0.2319], ["N", 0.8333, 1.0, 0.2319], ["N", 0.6667, 0.1667, 0.2319], ["N", 0.8333, 0.5, 0.2319], ["N", 0.0, 0.8333, 0.2319], ["N", 1.0, 0.3333, 0.2319], ["H", 0.3333, 1.0, 0.2533], ["H", 0.1667, 0.1667, 0.2533], ["H", 0.3333, 0.5, 0.2533], ["H", 0.5, 0.8333, 0.2533], ["H", 0.6667, 0.6667, 0.2533], ["H", 0.6667, 0.1667, 0.2533], ["H", 0.8333, 0.5, 0.2533], ["H", 0.0, 0.8333, 0.2533], ["H", 1.0, 0.3333, 0.2533], ["O", 0.897, 0.4261, 0.7703], ["O", 0.557, 0.8441, 0.6652], ["O", 0.4058, 0.2289, 0.788], ["O", 0.6712, 0.7001, 0.8584], ["Ga", 0.394, 0.4431, 0.8861], ["Ga", 0.4899, 0.6302, 0.9446], ["Ga", 0.9315, 0.8536, 0.9351], ["O", 0.4744, 0.3528, 0.7309], ["La", 0.153, 0.4771, 0.7685], ["Ga", 0.9489, 0.1756, 0.704], ["Ga", 0.7637, 0.0472, 0.8491], ["O", 0.8344, 0.6133, 0.7306], ["Ga", 0.5018, 0.3183, 0.6557], ["Ga", 0.4629, 0.8014, 0.7875], ["Ga", 0.4882, 0.4081, 0.769], ["O", 0.623, 0.8896, 0.8672], ["O", 0.4973, 0.9929, 0.9636], ["Ga", 0.2192, 0.8709, 0.9253], ["O", 0.0014, 0.8458, 0.8401], ["O", 0.2227, 0.1397, 0.7278], ["Ga", 0.2611, 0.2666, 0.9411], ["O", 0.6124, 0.5127, 0.6649], ["O", 0.5475, 0.6575, 0.6173], ["Ga", 0.1324, 0.6361, 0.648], ["Ga", 0.8079, 0.2172, 0.9005], ["Ga", 0.5182, 0.2218, 0.7175], ["La", 0.86, 0.3901, 0.844], ["O", 0.9515, 0.7332, 0.779], ["O", 0.5222, 0.6675, 0.9071], ["O", 0.9916, 0.9942, 0.9626], ["La", 0.2635, 0.3001, 0.8231], ["O", 0.6038, 0.1826, 0.7472], ["O", 0.9696, 0.2738, 0.921], ["Ga", 0.184, 0.1779, 0.6498], ["O", 0.9517, 0.4846, 0.9599], ["O", 0.0905, 0.5686, 0.7239], ["La", 0.4639, 0.9881, 0.8756], ["O", 0.8153, 0.1183, 0.9637], ["O", 0.1329, 0.4608, 0.8832], ["O", 0.6641, 0.5265, 0.78], ["Ga", 0.4143, 0.8445, 0.6461], ["Ga", 0.989, 0.7591, 0.8735], ["O", 0.7571, 0.8291, 0.7649], ["O", 0.3729, 0.0443, 0.916], ["Ga", 0.3029, 0.3289, 0.714], ["Ga", 0.7819, 0.5457, 0.6504], ["O", 0.4923, 0.985, 0.7933], ["Ga", 0.6888, 0.7988, 0.8923], ["O", 0.2721, 0.7774, 0.6736], ["O", 0.1721, 0.8124, 0.9605], ["O", 0.1108, 0.1504, 0.9182], ["O", 0.3538, 0.2113, 0.6294], ["O", 0.2705, 0.6945, 0.7877], ["Ga", 0.7257, 0.9544, 0.7452], ["O", 0.235, 0.2747, 0.87], ["O", 0.8606, 0.7072, 0.628], ["O", 0.805, 0.3766, 0.8929], ["O", 0.3114, 0.6769, 0.6273], ["O", 0.9135, 0.288, 0.68], ["Ga", 0.005, 0.3341, 0.6452], ["Ga", 0.0807, 0.0027, 0.7041], ["Ga", 0.2065, 0.6404, 0.8717], ["O", 0.3406, 0.6347, 0.9619], ["La", 0.681, 0.103, 0.6675], ["O", 0.8372, 0.001, 0.8202], ["O", 0.3407, 0.5149, 0.7112], ["O", 0.3597, 0.051, 0.8362], ["O", 0.3343, 0.3058, 0.6755], ["O", 0.6497, 0.0622, 0.9133], ["O", 0.0588, 0.312, 0.807], ["O", 0.4128, 0.0199, 0.7149], ["O", 0.1459, 0.3046, 0.6287], ["Ga", 0.7525, 0.2412, 0.7723], ["O", 0.3318, 0.1745, 0.9621], ["O", 0.1006, 0.3099, 0.7244], ["Ga", 0.0861, 0.262, 0.8897], ["O", 0.2716, 0.9583, 0.7674], ["O", 0.6713, 0.1468, 0.8532], ["O", 0.9211, 0.9358, 0.7235], ["O", 0.3209, 0.4305, 0.9219], ["O", 0.8259, 0.6478, 0.8934], ["Ga", 0.6485, 0.9839, 0.9474], ["La", 0.7845, 0.7537, 0.8125], ["Ga", 0.8285, 0.5446, 0.7677], ["O", 0.6285, 0.8176, 0.9608], ["Ga", 0.6823, 0.5403, 0.868], ["O", 0.1399, 0.3019, 0.9643], ["O", 0.3384, 0.4297, 0.7777], ["O", 0.7623, 0.5225, 0.8365], ["Ga", 0.2563, 0.9017, 0.6956], ["O", 0.0613, 0.8551, 0.9084], ["O", 0.8412, 0.1803, 0.629], ["Ga", 0.4973, 0.1413, 0.8102], ["O", 0.148, 0.7937, 0.6261], ["O", 0.2532, 0.7465, 0.905], ["O", 0.9549, 0.6204, 0.6707], ["La", 0.7493, 0.484, 0.9321], ["O", 0.8292, 0.9142, 0.9146], ["O", 0.7642, 0.0546, 0.712], ["Ga", 0.9552, 0.1282, 0.7946], ["O", 0.3554, 0.7599, 0.8496], ["Ga", 0.987, 0.6411, 0.7097], ["Ga", 0.0379, 0.8538, 0.6425], ["La", 0.1802, 0.834, 0.8127], ["O", 0.1659, 0.4979, 0.6657], ["O", 0.1006, 0.0906, 0.789], ["O", 0.1655, 0.972, 0.6714], ["La", 0.141, 0.5197, 0.934], ["O", 0.8448, 0.6955, 0.958], ["O", 0.9097, 0.182, 0.8708], ["O", 0.6257, 0.2852, 0.9604], ["O", 0.6758, 0.3736, 0.6304], ["O", 0.0609, 0.6517, 0.8554], ["Ga", 0.4979, 0.7099, 0.8462], ["O", 0.3977, 0.5191, 0.8507], ["O", 0.829, 0.1254, 0.7676], ["La", 0.451, 0.598, 0.6638], ["O", 0.4985, 0.0129, 0.6288], ["O", 0.0515, 0.0125, 0.627], ["O", 0.0472, 0.1213, 0.68], ["Ga", 0.9785, 0.1428, 0.9455], ["O", 0.6827, 0.2662, 0.8051], ["O", 0.5319, 0.5058, 0.9614], ["O", 0.5561, 0.7456, 0.8095], ["O", 0.5726, 0.2412, 0.6812], ["O", 0.5447, 0.4142, 0.8903], ["O", 0.9998, 0.4847, 0.6263], ["Ga", 0.4665, 0.1308, 0.9479], ["Ga", 0.886, 0.7937, 0.7471], ["Ga", 0.4486, 0.9909, 0.7537], ["O", 0.0967, 0.8324, 0.7169], ["Ga", 0.1582, 0.4783, 0.7033], ["Ga", 0.2386, 0.1035, 0.7657], ["O", 0.5276, 0.8708, 0.7503]]}, "structure_after_r2scan": {"lattice_angstrom": [[9.567, 5.524, 0.0], [-9.567, 5.524, 0.0], [0.0, 0.0, 47.563]], "sites_fractional": [["Ga", 0.0014, 0.498, 0.5878], ["Ga", 0.1703, 0.8317, 0.5877], ["Ga", 0.0065, 0.0017, 0.5903], ["Ga", 0.1659, 0.3292, 0.5892], ["Ga", 0.3367, 0.6679, 0.5881], ["Ga", 0.3398, 0.1751, 0.5909], ["Ga", 0.5101, 0.5191, 0.5894], ["Ga", 0.6556, 0.8108, 0.591], ["Ga", 0.505, 0.0082, 0.59], ["Ga", 0.6719, 0.3446, 0.592], ["Ga", 0.8429, 0.6754, 0.5876], ["Ga", 0.8318, 0.1653, 0.5918], ["N", 0.1688, 0.6648, 0.5748], ["N", 0.3365, 0.0052, 0.5772], ["N", 0.171, 0.1674, 0.5759], ["N", 0.3324, 0.4985, 0.5765], ["N", 0.5042, 0.8384, 0.5768], ["N", 0.5054, 0.3441, 0.5776], ["N", 0.6789, 0.6685, 0.5729], ["N", 0.8292, 0.9926, 0.58], ["N", 0.6704, 0.1756, 0.5775], ["N", 0.8378, 0.5043, 0.5764], ["N", 0.0082, 0.8391, 0.575], ["N", 0.999, 0.3287, 0.5761], ["Ga", 0.1667, 0.6662, 0.5345], ["Ga", 0.3339, 0.0013, 0.5357], ["Ga", 0.1675, 0.1666, 0.5353], ["Ga", 0.3328, 0.4991, 0.5353], ["Ga", 0.5013, 0.8347, 0.5355], ["Ga", 0.5012, 0.3352, 0.5361], ["Ga", 0.6681, 0.667, 0.5336], ["Ga", 0.8323, 0.9984, 0.5369], ["Ga", 0.6677, 0.1686, 0.5361], ["Ga", 0.8331, 0.5002, 0.5353], ["Ga", 0.0007, 0.8343, 0.5347], ["Ga", 0.9997, 0.3322, 0.5353], ["N", 0.0, 0.5, 0.5218], ["N", 0.1667, 0.8333, 0.5218], ["N", 0.0, 0.0, 0.5218], ["N", 0.1667, 0.3333, 0.5218], ["N", 0.3333, 0.6667, 0.5218], ["N", 0.3333, 0.1667, 0.5218], ["N", 0.5, 0.5, 0.5218], ["N", 0.6667, 0.8333, 0.5218], ["N", 0.5, 0.0, 0.5218], ["N", 0.6667, 0.3333, 0.5218], ["N", 0.8333, 0.6667, 0.5218], ["N", 0.8333, 0.1667, 0.5218], ["Ga", 0.0, 0.5, 0.4807], ["Ga", 0.1667, 0.8333, 0.4807], ["Ga", 0.0, 0.0, 0.4807], ["Ga", 0.1667, 0.3333, 0.4807], ["Ga", 0.3333, 0.6667, 0.4807], ["Ga", 0.3333, 0.1667, 0.4807], ["Ga", 0.5, 0.5, 0.4807], ["Ga", 0.6667, 0.8333, 0.4807], ["Ga", 0.5, 0.0, 0.4807], ["Ga", 0.6667, 0.3333, 0.4807], ["Ga", 0.8333, 0.6667, 0.4807], ["Ga", 0.8333, 0.1667, 0.4807], ["N", 0.1667, 0.6667, 0.4672], ["N", 0.3333, 1.0, 0.4672], ["N", 0.1667, 0.1667, 0.4672], ["N", 0.3333, 0.5, 0.4672], ["N", 0.5, 0.8333, 0.4672], ["N", 0.5, 0.3333, 0.4672], ["N", 0.6667, 0.6667, 0.4672], ["N", 0.8333, 1.0, 0.4672], ["N", 0.6667, 0.1667, 0.4672], ["N", 0.8333, 0.5, 0.4672], ["N", 0.0, 0.8333, 0.4672], ["N", 1.0, 0.3333, 0.4672], ["Ga", 0.1667, 0.6667, 0.4261], ["Ga", 0.3333, 1.0, 0.4261], ["Ga", 0.1667, 0.1667, 0.4261], ["Ga", 0.3333, 0.5, 0.4261], ["Ga", 0.5, 0.8333, 0.4261], ["Ga", 0.5, 0.3333, 0.4261], ["Ga", 0.6667, 0.6667, 0.4261], ["Ga", 0.8333, 1.0, 0.4261], ["Ga", 0.6667, 0.1667, 0.4261], ["Ga", 0.8333, 0.5, 0.4261], ["Ga", 0.0, 0.8333, 0.4261], ["Ga", 1.0, 0.3333, 0.4261], ["N", 0.0, 0.5, 0.4126], ["N", 0.1667, 0.8333, 0.4126], ["N", 0.0, 0.0, 0.4126], ["N", 0.1667, 0.3333, 0.4126], ["N", 0.3333, 0.6667, 0.4126], ["N", 0.3333, 0.1667, 0.4126], ["N", 0.5, 0.5, 0.4126], ["N", 0.6667, 0.8333, 0.4126], ["N", 0.5, 0.0, 0.4126], ["N", 0.6667, 0.3333, 0.4126], ["N", 0.8333, 0.6667, 0.4126], ["N", 0.8333, 0.1667, 0.4126], ["Ga", 0.0, 0.5, 0.3715], ["Ga", 0.1667, 0.8333, 0.3715], ["Ga", 0.0, 0.0, 0.3715], ["Ga", 0.1667, 0.3333, 0.3715], ["Ga", 0.3333, 0.6667, 0.3715], ["Ga", 0.3333, 0.1667, 0.3715], ["Ga", 0.5, 0.5, 0.3715], ["Ga", 0.6667, 0.8333, 0.3715], ["Ga", 0.5, 0.0, 0.3715], ["Ga", 0.6667, 0.3333, 0.3715], ["Ga", 0.8333, 0.6667, 0.3715], ["Ga", 0.8333, 0.1667, 0.3715], ["N", 0.1667, 0.6667, 0.358], ["N", 0.3333, 1.0, 0.358], ["N", 0.1667, 0.1667, 0.358], ["N", 0.3333, 0.5, 0.358], ["N", 0.5, 0.8333, 0.358], ["N", 0.5, 0.3333, 0.358], ["N", 0.6667, 0.6667, 0.358], ["N", 0.8333, 1.0, 0.358], ["N", 0.6667, 0.1667, 0.358], ["N", 0.8333, 0.5, 0.358], ["N", 0.0, 0.8333, 0.358], ["N", 1.0, 0.3333, 0.358], ["H", 0.3333, 1.0, 0.3366], ["H", 0.1667, 0.1667, 0.3366], ["H", 0.3333, 0.5, 0.3366], ["H", 0.5, 0.8333, 0.3366], ["H", 0.6667, 0.6667, 0.3366], ["H", 0.6667, 0.1667, 0.3366], ["H", 0.8333, 0.5, 0.3366], ["H", 0.0, 0.8333, 0.3366], ["H", 1.0, 0.3333, 0.3366], ["Ga", 0.9879, 0.4982, 0.9979], ["Ga", 0.1667, 0.8308, 0.9982], ["Ga", 0.9969, 0.9961, 0.0012], ["Ga", 0.1624, 0.3321, 0.0024], ["Ga", 0.3315, 0.6625, 0.0002], ["Ga", 0.3276, 0.1683, 0.0016], ["Ga", 0.5029, 0.4993, 0.9995], ["Ga", 0.6618, 0.831, 0.0002], ["Ga", 0.4958, 0.9956, 0.0027], ["Ga", 0.6592, 0.3261, 0.9998], ["Ga", 0.8338, 0.6737, 0.9976], ["Ga", 0.8302, 0.1626, 0.0017], ["N", 0.1621, 0.6613, 0.0124], ["N", 0.3298, 0.0005, 0.0133], ["N", 0.1614, 0.1639, 0.0147], ["N", 0.3339, 0.4965, 0.0138], ["N", 0.4954, 0.8296, 0.0145], ["N", 0.4973, 0.3316, 0.0139], ["N", 0.6674, 0.6686, 0.0132], ["N", 0.8296, 0.995, 0.0144], ["N", 0.6647, 0.1646, 0.0142], ["N", 0.8232, 0.5, 0.0121], ["N", 0.0013, 0.8315, 0.0131], ["N", 0.9943, 0.3341, 0.0134], ["Ga", 0.1659, 0.6657, 0.0537], ["Ga", 0.332, 0.9996, 0.0545], ["Ga", 0.166, 0.1661, 0.0552], ["Ga", 0.3342, 0.4999, 0.0546], ["Ga", 0.4995, 0.8324, 0.055], ["Ga", 0.5001, 0.3338, 0.0547], ["Ga", 0.6675, 0.6671, 0.0541], ["Ga", 0.8326, 0.9988, 0.0549], ["Ga", 0.6668, 0.1671, 0.055], ["Ga", 0.832, 0.5006, 0.0536], ["Ga", 0.0001, 0.8324, 0.0541], ["Ga", 0.9991, 0.3343, 0.0545], ["N", 0.0, 0.5, 0.0681], ["N", 0.1667, 0.8333, 0.0681], ["N", 0.0, 0.0, 0.0681], ["N", 0.1667, 0.3333, 0.0681], ["N", 0.3333, 0.6667, 0.0681], ["N", 0.3333, 0.1667, 0.0681], ["N", 0.5, 0.5, 0.0681], ["N", 0.6667, 0.8333, 0.0681], ["N", 0.5, 0.0, 0.0681], ["N", 0.6667, 0.3333, 0.0681], ["N", 0.8333, 0.6667, 0.0681], ["N", 0.8333, 0.1667, 0.0681], ["Ga", 0.0, 0.5, 0.1092], ["Ga", 0.1667, 0.8333, 0.1092], ["Ga", 0.0, 0.0, 0.1092], ["Ga", 0.1667, 0.3333, 0.1092], ["Ga", 0.3333, 0.6667, 0.1092], ["Ga", 0.3333, 0.1667, 0.1092], ["Ga", 0.5, 0.5, 0.1092], ["Ga", 0.6667, 0.8333, 0.1092], ["Ga", 0.5, 0.0, 0.1092], ["Ga", 0.6667, 0.3333, 0.1092], ["Ga", 0.8333, 0.6667, 0.1092], ["Ga", 0.8333, 0.1667, 0.1092], ["N", 0.1667, 0.6667, 0.1227], ["N", 0.3333, 1.0, 0.1227], ["N", 0.1667, 0.1667, 0.1227], ["N", 0.3333, 0.5, 0.1227], ["N", 0.5, 0.8333, 0.1227], ["N", 0.5, 0.3333, 0.1227], ["N", 0.6667, 0.6667, 0.1227], ["N", 0.8333, 1.0, 0.1227], ["N", 0.6667, 0.1667, 0.1227], ["N", 0.8333, 0.5, 0.1227], ["N", 0.0, 0.8333, 0.1227], ["N", 1.0, 0.3333, 0.1227], ["Ga", 0.1667, 0.6667, 0.1638], ["Ga", 0.3333, 1.0, 0.1638], ["Ga", 0.1667, 0.1667, 0.1638], ["Ga", 0.3333, 0.5, 0.1638], ["Ga", 0.5, 0.8333, 0.1638], ["Ga", 0.5, 0.3333, 0.1638], ["Ga", 0.6667, 0.6667, 0.1638], ["Ga", 0.8333, 1.0, 0.1638], ["Ga", 0.6667, 0.1667, 0.1638], ["Ga", 0.8333, 0.5, 0.1638], ["Ga", 0.0, 0.8333, 0.1638], ["Ga", 1.0, 0.3333, 0.1638], ["N", 0.0, 0.5, 0.1773], ["N", 0.1667, 0.8333, 0.1773], ["N", 0.0, 0.0, 0.1773], ["N", 0.1667, 0.3333, 0.1773], ["N", 0.3333, 0.6667, 0.1773], ["N", 0.3333, 0.1667, 0.1773], ["N", 0.5, 0.5, 0.1773], ["N", 0.6667, 0.8333, 0.1773], ["N", 0.5, 0.0, 0.1773], ["N", 0.6667, 0.3333, 0.1773], ["N", 0.8333, 0.6667, 0.1773], ["N", 0.8333, 0.1667, 0.1773], ["Ga", 0.0, 0.5, 0.2184], ["Ga", 0.1667, 0.8333, 0.2184], ["Ga", 0.0, 0.0, 0.2184], ["Ga", 0.1667, 0.3333, 0.2184], ["Ga", 0.3333, 0.6667, 0.2184], ["Ga", 0.3333, 0.1667, 0.2184], ["Ga", 0.5, 0.5, 0.2184], ["Ga", 0.6667, 0.8333, 0.2184], ["Ga", 0.5, 0.0, 0.2184], ["Ga", 0.6667, 0.3333, 0.2184], ["Ga", 0.8333, 0.6667, 0.2184], ["Ga", 0.8333, 0.1667, 0.2184], ["N", 0.1667, 0.6667, 0.2319], ["N", 0.3333, 1.0, 0.2319], ["N", 0.1667, 0.1667, 0.2319], ["N", 0.3333, 0.5, 0.2319], ["N", 0.5, 0.8333, 0.2319], ["N", 0.5, 0.3333, 0.2319], ["N", 0.6667, 0.6667, 0.2319], ["N", 0.8333, 1.0, 0.2319], ["N", 0.6667, 0.1667, 0.2319], ["N", 0.8333, 0.5, 0.2319], ["N", 0.0, 0.8333, 0.2319], ["N", 1.0, 0.3333, 0.2319], ["H", 0.3333, 1.0, 0.2533], ["H", 0.1667, 0.1667, 0.2533], ["H", 0.3333, 0.5, 0.2533], ["H", 0.5, 0.8333, 0.2533], ["H", 0.6667, 0.6667, 0.2533], ["H", 0.6667, 0.1667, 0.2533], ["H", 0.8333, 0.5, 0.2533], ["H", 0.0, 0.8333, 0.2533], ["H", 1.0, 0.3333, 0.2533], ["O", 0.8937, 0.4473, 0.7691], ["O", 0.5667, 0.8604, 0.6659], ["O", 0.4055, 0.2496, 0.7879], ["O", 0.6746, 0.7204, 0.8592], ["Ga", 0.3889, 0.4497, 0.8852], ["Ga", 0.4897, 0.6375, 0.9444], ["Ga", 0.9291, 0.8594, 0.9352], ["O", 0.4833, 0.385, 0.7303], ["La", 0.1574, 0.4984, 0.7654], ["Ga", 0.9558, 0.1464, 0.7068], ["Ga", 0.7635, 0.0645, 0.8478], ["O", 0.8421, 0.6469, 0.7307], ["Ga", 0.4996, 0.3258, 0.6563], ["Ga", 0.4562, 0.8151, 0.7893], ["Ga", 0.4906, 0.4304, 0.7686], ["O", 0.6254, 0.9089, 0.867], ["O", 0.5011, 0.9999, 0.9636], ["Ga", 0.2187, 0.8795, 0.9256], ["O", 0.9993, 0.8597, 0.8409], ["O", 0.2668, 0.155, 0.726], ["Ga", 0.2651, 0.2773, 0.9407], ["O", 0.6078, 0.5204, 0.6661], ["O", 0.55, 0.6566, 0.6182], ["Ga", 0.1491, 0.638, 0.6452], ["Ga", 0.8098, 0.2289, 0.9009], ["Ga", 0.4905, 0.2239, 0.718], ["La", 0.8543, 0.405, 0.8439], ["O", 0.9543, 0.7558, 0.78], ["O", 0.5245, 0.6891, 0.9075], ["O", 0.9963, 0.0014, 0.9624], ["La", 0.2607, 0.325, 0.8214], ["O", 0.592, 0.1973, 0.7473], ["O", 0.9716, 0.2826, 0.9209], ["Ga", 0.185, 0.1761, 0.6492], ["O", 0.9531, 0.4909, 0.96], ["O", 0.0681, 0.5554, 0.7202], ["La", 0.4635, 0.0027, 0.8752], ["O", 0.8183, 0.1239, 0.9635], ["O", 0.1345, 0.4721, 0.8829], ["O", 0.6656, 0.549, 0.7804], ["Ga", 0.4248, 0.8545, 0.6455], ["Ga", 0.9875, 0.771, 0.874], ["O", 0.7649, 0.8535, 0.7642], ["O", 0.3738, 0.0515, 0.9162], ["Ga", 0.3063, 0.3463, 0.7138], ["Ga", 0.7741, 0.5598, 0.6498], ["O", 0.495, 0.002, 0.7936], ["Ga", 0.6902, 0.8205, 0.8928], ["O", 0.2806, 0.7711, 0.6728], ["O", 0.1729, 0.8172, 0.9606], ["O", 0.1159, 0.1628, 0.9173], ["O", 0.3552, 0.2162, 0.6294], ["O", 0.2644, 0.7075, 0.7882], ["Ga", 0.7121, 0.9677, 0.7472], ["O", 0.233, 0.2865, 0.8685], ["O", 0.8574, 0.7137, 0.6264], ["O", 0.8031, 0.3865, 0.8934], ["O", 0.324, 0.6861, 0.6264], ["O", 0.9384, 0.2859, 0.6828], ["Ga", 0.0065, 0.333, 0.6451], ["Ga", 0.1147, 0.0122, 0.704], ["Ga", 0.205, 0.6518, 0.8716], ["O", 0.3395, 0.6388, 0.9621], ["La", 0.684, 0.1142, 0.6706], ["O", 0.8425, 0.0223, 0.8192], ["O", 0.3199, 0.5215, 0.7107], ["O", 0.3588, 0.0641, 0.836], ["O", 0.3331, 0.3161, 0.6752], ["O", 0.6509, 0.074, 0.9135], ["O", 0.0573, 0.3333, 0.8042], ["O", 0.4217, 0.0187, 0.7143], ["O", 0.1366, 0.2931, 0.6278], ["Ga", 0.7464, 0.2645, 0.7714], ["O", 0.3351, 0.1834, 0.9618], ["O", 0.1057, 0.2984, 0.7253], ["Ga", 0.0848, 0.2716, 0.8891], ["O", 0.272, 0.9741, 0.7683], ["O", 0.6686, 0.1616, 0.8519], ["O", 0.9756, 0.9864, 0.728], ["O", 0.3245, 0.4424, 0.9215], ["O", 0.8251, 0.6619, 0.8945], ["Ga", 0.6521, 0.9902, 0.9469], ["La", 0.7846, 0.7719, 0.813], ["Ga", 0.8291, 0.5689, 0.7672], ["O", 0.6287, 0.8233, 0.9611], ["Ga", 0.6814, 0.5595, 0.8687], ["O", 0.1422, 0.3068, 0.9641], ["O", 0.343, 0.4564, 0.7773], ["O", 0.7628, 0.5423, 0.8374], ["Ga", 0.2688, 0.8949, 0.6952], ["O", 0.0617, 0.8665, 0.9088], ["O", 0.8364, 0.1858, 0.6304], ["Ga", 0.4962, 0.1573, 0.8102], ["O", 0.1477, 0.7901, 0.6259], ["O", 0.2498, 0.7546, 0.9051], ["O", 0.9484, 0.6538, 0.6704], ["La", 0.7456, 0.491, 0.9323], ["O", 0.8304, 0.9301, 0.9161], ["O", 0.7653, 0.0453, 0.712], ["Ga", 0.9534, 0.1483, 0.7925], ["O", 0.3549, 0.7741, 0.8498], ["Ga", 0.9844, 0.6537, 0.7091], ["Ga", 0.0368, 0.8433, 0.6449], ["La", 0.1771, 0.8502, 0.8135], ["O", 0.1689, 0.4959, 0.6636], ["O", 0.1016, 0.1141, 0.7869], ["O", 0.1845, 0.9705, 0.6711], ["La", 0.1414, 0.5294, 0.9339], ["O", 0.8441, 0.7014, 0.9583], ["O", 0.9078, 0.1948, 0.8705], ["O", 0.628, 0.2926, 0.9607], ["O", 0.6731, 0.3849, 0.6306], ["O", 0.0593, 0.6647, 0.8556], ["Ga", 0.4998, 0.7271, 0.8471], ["O", 0.4011, 0.5357, 0.8507], ["O", 0.818, 0.143, 0.7673], ["La", 0.4523, 0.6103, 0.6665], ["O", 0.5064, 0.0227, 0.6289], ["O", 0.0575, 0.0047, 0.6277], ["O", 0.0553, 0.1094, 0.6798], ["Ga", 0.9808, 0.1483, 0.9446], ["O", 0.6795, 0.2875, 0.8048], ["O", 0.5307, 0.5115, 0.9611], ["O", 0.5579, 0.7656, 0.8104], ["O", 0.5628, 0.2452, 0.6824], ["O", 0.5434, 0.428, 0.8901], ["O", 0.9999, 0.4864, 0.6267], ["Ga", 0.4693, 0.1371, 0.948], ["Ga", 0.8997, 0.8254, 0.7481], ["Ga", 0.446, 0.0027, 0.7541], ["O", 0.1136, 0.8387, 0.7176], ["Ga", 0.1219, 0.4482, 0.7004], ["Ga", 0.2424, 0.1211, 0.7658], ["O", 0.5184, 0.8767, 0.7515]]}, "definitions": "The barrier for holes is the channel's valence edge less the insulator's, and that for electrons is the insulator's conduction edge less the channel's. By our own rule, the glass's valence edge passes over one filled level for every 20 anions, which in oxides usually puts it 0.2 to 0.7 eV under the highest, and with nitrogen can put it further. Its conduction edge passes over up to as many empty levels that are spread over fewer than ten atoms.", "run_times": ["r²SCAN and HSE06 on the channel's crystal (4 atoms): 11 s on 16 vCPUs (Intel Xeon).", "melt, quench and vibrations of the glass with PET-MAD, 6 runs (115 atoms): 2,805 to 3,115 s each on 4 vCPUs (AMD EPYC).", "r²SCAN relaxation of the glass in the DFT code, 6 runs (115 atoms): 160 to 260 s each on 16 vCPUs (AMD EPYC, Intel Xeon).", "levels of the glass in the DFT code, once with HSE06 and twice with dielectric-dependent PBE0, 6 runs (115 atoms): 448 to 508 s each on 16 vCPUs (AMD EPYC).", "melt and quench of the insulator on the channel with PET-MAD, 10 runs (302 atoms): 1,049 to 3,264 s each on 16 vCPUs (AMD EPYC, Intel Xeon).", "r²SCAN relaxation of the stack in the DFT code, 10 runs (392 atoms): 477 to 1,492 s each on 16 vCPUs (AMD EPYC, Intel Xeon)."]}